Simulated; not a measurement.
{"title": "Co-reactant's ligand exchange, on amorphous InGaZnO₄ with 6.9 OH per nm²: first SnI₄ binds at O–H and loses I as HI; and in this step H₂O replaces the grafted group's I with OH, releasing HI", "sort": "co-reactant's ligand exchange", "process": "Steps of this sort occur in a co-reactant's half-cycle of atomic layer deposition. These molecules and this surface are one of many combinations that were calculated for comparison, and need not be a working process.", "equation": "O–SnI₃* + H₂O → O–SnI₂(OH)* + HI", "notation": "A star marks what is bound to the surface. The atoms before a grafted atom count the surface's hydrogens that its ligands have taken, and it may be bonded to more.", "surface": "amorphous InGaZnO₄ with 6.9 OH per nm², carrying the product of O–H* + SnI₄ → O–SnI₃* + HI. As first prepared, its Sn atom was bonded to two O of the face's own", "molecules": ["SnI₄, tin tetraiodide", "H₂O, water", "HI, hydrogen iodide"], "series": [{"series": "on several surfaces: first SnI₄ binds at X–H and loses I as HI; and in this step H₂O replaces the grafted group's I with OH, releasing HI", "what_changes": "the surface", "here": "amorphous InGaZnO₄ with 6.9 OH per nm²"}, {"series": "on amorphous InGaZnO₄ with 6.9 OH per nm²: first SnL₄ binds at O–H and loses L as HL; and in this step H₂O replaces the grafted group's L with OH, releasing HL", "what_changes": "the ligand L", "here": "I"}], "method": {"slab": "The slab was cut from a glass that the learned potential PET-MAD-S 1.6 quenched from the melt, and that r²SCAN+rVV10 relaxed to zero stress. Its lower part is held, and carries three split water molecules. That potential placed the water, and annealed the slab, and r²SCAN+rVV10 then chose among several forms. This is one patch of 1.2 nm² of one glass, whose sites differ from each other and from other patches'. For this record DFT relaxed all but the 49 held atoms of the slab's 108 (Ga₁₂In₁₂SnZn₁₂H₁₃O₅₅I₃), in a periodic cell of 10.83 by 10.76 Å at 88° (1.16 nm²) that is 30 Å high. Any DFT that went into making the slab beforehand, as for its lattice constants, was done in our DFT code, another plane-wave PAW code.", "dft": "Plane-wave PAW DFT in VASP 6.6.1, with a cutoff of 500 eV, the Γ point alone, Gaussian smearing of 0.01 eV and a dipole correction. Each gas is one molecule in a box, at the same cutoff. The PAW datasets are VASP's Ga_d, H_GW, I, In_d, O_GW_new, Sn_d and Zn_GW, whose projectors are applied in real space on slabs. Structures were converged on r²SCAN+rVV10's own forces, to 0.03 eV/Å unless a doubt says otherwise, by our optimiser, in which a learned potential only chooses the next point. Each energy is then a single point from a fresh start, with its total moment held at a whole number. Where a closed shell on a slab had orbitals that polarise easily, or a narrow gap, a start with opposed moments was tried too, and a triplet if that won, if the gap was narrow or, in r²SCAN+rVV10, if one atom had filled and empty levels close together. A molecule with a small gap was tried at other total moments. Other methods began from r²SCAN+rVV10's moments, and on a slab kept an open shell's total. The lowest state is given, and that search can miss a lower one. The values in HSE06-D3(BJ), rev-vdW-DF2 and RPBE are such single points on r²SCAN+rVV10's structures, and not those methods' own minima or saddles. RPBE has no dispersion term, so can put a state that dispersion binds, as it does a large adsorbed molecule, far too high. Short launches in RPBE start each run, seed its spins, and print the charges of r²SCAN+rVV10's orbitals, which they then hold still. Their energies and forces, of which VASP can warn, aren't used.", "search": "Paths were searched with the potential PET-MAD (PET-MAD-S 1.6, learned from r²SCAN without spin), with D3(BJ) added. From 8 choices of reacting atoms it relaxed 224 poses with the bonds half made, tried to climb from 43 of them to saddles, and drove the bonds from 20 other starts, and found 7 paths, repeats included. The choices were of these sorts: at the grafted Sn, with the molecule's hydrogen going straight to the I; at the grafted Sn, with the molecule's proton passed on by an OH bonded to one Ga; at the grafted Sn, with the molecule's proton passed on by an OH bonded to two Zn; at the grafted Sn, with the molecule's proton passed on by an OH bonded to one Ga and one In; at the grafted Sn, with the molecule's proton passed on by an OH bonded to one In and one Zn. A second learned potential made 164 further searches for saddles and relaxed 200 poses of the adsorbed gas. The path that is given began as the second potential's proposal. 5 of the lowest paths were then tried in DFT. The record gives one that runs downhill from the gas if there is one, and otherwise the lowest, preferring those without side reactions. Each saddle has a negative curvature in DFT, and was followed down on both sides. A lower path, or another reaction altogether, may exist. Any barrier between the gas and the path's start wasn't searched for in DFT.", "zero_point_terms": "They are harmonic, from the vibrations of 9 atoms at and around the reacting bonds, with all the others held. Each is for r²SCAN+rVV10's own states, and needn't suit a method whose value is between others. DFT's are from central differences of 0.03 Å, which soften the turning of an X–H, so that a free H₂'s or HF's reads up to about 200i cm⁻¹. "}, "known_errors": ["This sort of step missed our check against measurements. Against 4 measured apparent activation energies, of silanes with silica's OH and of water with Al–CH₃, with zero-point terms added, r²SCAN+rVV10 was off by 0.27 eV on average (31% of their mean size), and too low in 2. On the same structures the error was 0.26 eV (30%) in HSE06-D3(BJ), 0.28 eV (33%) in rev-vdW-DF2, 0.48 eV (56%) in RPBE. Of 5 differences over 0.3 eV between those cases, r²SCAN+rVV10 had the right sign in 3, and was off by 0.45 eV (55%) on average. One reference was measured in supercritical CO₂, and one is our slope through two measured rates. No barrier of a metal precursor, or on a nitride, was checked. As a rough test of energies, one molecule's ligand exchanges in r²SCAN+rVV10 released this share of a whole cycle's measured heat, which includes the film's condensation: 72% for Al₂O₃. These checks, and any counts of repeated searches, are from calculations in our DFT code, another code. On our DFT code's structures for 81 cases, VASP's barriers and energies differed from that code's by a mean 0.016 eV in r²SCAN+rVV10 (1.4% of their mean size), by 0.009 eV or less in HSE06-D3(BJ) and RPBE (under 1%), and by 0.031 eV in rev-vdW-DF2 (3%). In the 38 quickest of 64 cases that were repeated whole, r²SCAN+rVV10's values differed by a median 0.013 eV (1%). But three of those searches ended with another path or site, and had values up to fourfold, or 1.5 eV, apart.", "In 97 random steps of this kind, searched with one potential, a second search with twice the tries found a path more than 0.1 eV lower, or one with no barrier, in 16, where barriers averaged 0.9 eV. Three slower ones hadn't ended, and neither search can find a mechanism that wasn't among its routes.", "In our DFT code, a finer k-mesh moved barriers and reaction energies by under 0.01 eV on average (under 1%), and by 0.17 eV at most.", "Energies are electronic ones, extrapolated to no smearing, with no zero-point, thermal or entropy terms and no spin–orbit coupling. They hold for this slab and coverage, and the slab's size wasn't varied for this case."], "doubts": ["Some of these results are doubtful; see the notes after them."], "reacting_bonds": {"site_and_mechanism": "at the grafted Sn, with the molecule's hydrogen going straight to the I", "bonds_to_form": ["H110–I106", "Sn105–O109"], "bonds_to_break": ["O109–H110"], "bonds_free_to_break_or_stay": ["Sn105–I106"]}, "outcome": "One saddle was found on the path. The path's largest rise is from the adsorbed complex to the products apart.", "values": [{"quantity": "barrier", "definition": "The energy of the saddle less that of the adsorbed complex. The path itself starts 0.16 eV above the latter, and no barrier between those two was calculated.", "eV": {"r²SCAN+rVV10": 1.27, "HSE06-D3(BJ)": 1.26, "rev-vdW-DF2": 1.05, "RPBE": 0.53}, "agreement": "The slab's 3 methods with dispersion span 0.22 eV, or 17% of r²SCAN+rVV10's value.", "zero_point_term_to_add_eV": {"r²SCAN+rVV10": -0.18}}, {"quantity": "saddle's energy from the gas", "definition": "The energy of the saddle less that of the reactants apart. It's negative where the saddle lies below the gas's level.", "eV": {"r²SCAN+rVV10": 0.24, "HSE06-D3(BJ)": 0.46, "rev-vdW-DF2": 0.24, "RPBE": 0.58}, "agreement": "The slab's 3 methods with dispersion agree on the sign, and span 0.22 eV, or 92% of r²SCAN+rVV10's value. RPBE, without dispersion, has the same sign as r²SCAN+rVV10.", "zero_point_term_to_add_eV": {"r²SCAN+rVV10": -0.05}}, {"quantity": "reverse barrier", "definition": "The energy of the saddle less that of the path's end.", "eV": {"r²SCAN+rVV10": 0.12, "HSE06-D3(BJ)": 0.1, "rev-vdW-DF2": 0.08, "RPBE": 0.04}, "agreement": "The slab's 3 methods with dispersion span 0.04 eV, or 33% of r²SCAN+rVV10's value.", "zero_point_term_to_add_eV": {"r²SCAN+rVV10": -0.03}}, {"quantity": "largest rise", "definition": "Each method's own largest rise from one state to a later one, between the reactants and the products, among the states that it calculated. In r²SCAN+rVV10 it's from the adsorbed complex to the products apart.", "eV": {"r²SCAN+rVV10": 1.5, "HSE06-D3(BJ)": 1.59, "rev-vdW-DF2": 1.32, "RPBE": 0.58}, "agreement": "The slab's 3 methods with dispersion span 0.27 eV, or 18% of r²SCAN+rVV10's value.", "zero_point_term_to_add_eV": {"r²SCAN+rVV10": -0.18}}, {"quantity": "adsorption energy", "definition": "The energy of the adsorbed complex less that of the reactants apart. It's negative where the gas binds, before it reacts. Only places near the reacting sites were searched.", "eV": {"r²SCAN+rVV10": -1.02, "HSE06-D3(BJ)": -0.8, "rev-vdW-DF2": -0.82, "RPBE": 0.05}, "agreement": "The slab's 3 methods with dispersion agree on the sign, and span 0.22 eV, or 22% of r²SCAN+rVV10's value. RPBE, without dispersion, has the opposite sign to r²SCAN+rVV10.", "zero_point_term_to_add_eV": {"r²SCAN+rVV10": 0.13}}, {"quantity": "reaction energy", "definition": "The energy of the products apart less that of the reactants apart. It's negative where the step releases energy. The surface after was relaxed from this path's end, and may not be in its lowest form.", "eV": {"r²SCAN+rVV10": 0.48, "HSE06-D3(BJ)": 0.79, "rev-vdW-DF2": 0.5, "RPBE": 0.44}, "agreement": "The slab's 3 methods with dispersion agree on the sign, and span 0.31 eV, or 65% of r²SCAN+rVV10's value. RPBE, without dispersion, has the same sign as r²SCAN+rVV10.", "zero_point_term_to_add_eV": {"r²SCAN+rVV10": -0.05}}, {"quantity": "reaction energy to the lowest product found", "definition": "The same equation's energy, to the lowest product of a separate search over sites and conformers, which a learned potential proposed and DFT relaxed. No path to that product was calculated. This case's series take this value. Its route or site, before it relaxed: with the Sn set on three O of the face's, in a search over the places beside its anchor. In it O69 is bonded to Ga84, Zn73 and Sn105; Sn105 is bonded to O69, O82, O79, O109, I107 and I108; O109 is bonded to H111, Ga81 and Sn105. The surface has also rebuilt (O42–Zn48 formed, and O42–Ga81 and O79–Ga84 parted), which the value includes. It's the lower of the two in r²SCAN+rVV10, but in RPBE the product of the plain reaction energy lies lower.", "eV": {"r²SCAN+rVV10": 0.33, "HSE06-D3(BJ)": 0.58, "rev-vdW-DF2": 0.41, "RPBE": 0.49}, "agreement": "The slab's 3 methods with dispersion agree on the sign, and span 0.25 eV, or 76% of r²SCAN+rVV10's value. RPBE, without dispersion, has the same sign as r²SCAN+rVV10."}, {"quantity": "reaction energy before anything leaves", "definition": "The energy of the path's end less that of the reactants apart.", "eV": {"r²SCAN+rVV10": 0.13, "HSE06-D3(BJ)": 0.35, "rev-vdW-DF2": 0.16, "RPBE": 0.53}, "agreement": "The slab's 3 methods with dispersion agree on the sign, and span 0.22 eV, or 169% of r²SCAN+rVV10's value. RPBE, without dispersion, has the same sign as r²SCAN+rVV10.", "zero_point_term_to_add_eV": {"r²SCAN+rVV10": -0.02}}, {"quantity": "desorption energy of what leaves", "definition": "The energy of the products apart less that of the path's end. It includes the surface's relaxation afterwards, and no barrier to it was searched for.", "eV": {"r²SCAN+rVV10": 0.35, "HSE06-D3(BJ)": 0.43, "rev-vdW-DF2": 0.34, "RPBE": -0.09}, "agreement": "The slab's 3 methods with dispersion agree on the sign, and span 0.09 eV, or 26% of r²SCAN+rVV10's value. RPBE, without dispersion, has the opposite sign to r²SCAN+rVV10.", "zero_point_term_to_add_eV": {"r²SCAN+rVV10": -0.03}}], "rate_constants": {"about": "log₁₀ of rates in s⁻¹ over one saddle at one site, by harmonic transition-state theory. Each takes its method's energies, and r²SCAN+rVV10's quantum vibrations of the atoms that the zero-point terms cover, with those under 50 cm⁻¹ raised to that. The spread is that of the methods with dispersion. It isn't the whole error, since tunnelling, other paths, anharmonic motion and the other atoms' entropy are left out. None is given where a barrier is too low for the theory, or from a molecule that the method binds by under 3kT. They haven't been checked against measurements, and aren't rates of growth or etching.", "tables": [{"of": "From the gas over the saddle. It's for a free site and an ideal gas at 1 Torr, and holds while adsorbed molecules mostly desorb again. None is given where they would mostly fill the site. The products lie above this saddle, so the whole step can be far slower.", "rates": [{"celsius": 100, "log10_per_second": {"r²SCAN+rVV10": null, "HSE06-D3(BJ)": -3.5, "rev-vdW-DF2": -0.5, "RPBE": -5.1}}, {"celsius": 200, "log10_per_second": {"r²SCAN+rVV10": -0.2, "HSE06-D3(BJ)": -2.4, "rev-vdW-DF2": -0.1, "RPBE": -3.7}, "spread_in_decades": 2.3}, {"celsius": 300, "log10_per_second": {"r²SCAN+rVV10": 0.1, "HSE06-D3(BJ)": -1.7, "rev-vdW-DF2": 0.2, "RPBE": -2.8}, "spread_in_decades": 1.9}, {"celsius": 400, "log10_per_second": {"r²SCAN+rVV10": 0.4, "HSE06-D3(BJ)": -1.2, "rev-vdW-DF2": 0.4, "RPBE": -2.1}, "spread_in_decades": 1.6}]}, {"of": "From the adsorbed complex over the saddle. The molecule can desorb instead, so this doesn't rank gases by how readily they react. The products lie above this saddle, so the whole step can be far slower.", "rates": [{"celsius": 100, "log10_per_second": {"r²SCAN+rVV10": -2.0, "HSE06-D3(BJ)": -1.9, "rev-vdW-DF2": 0.9, "RPBE": null}, "spread_in_decades": 2.9}, {"celsius": 200, "log10_per_second": {"r²SCAN+rVV10": 1.1, "HSE06-D3(BJ)": 1.2, "rev-vdW-DF2": 3.4, "RPBE": null}, "spread_in_decades": 2.3}, {"celsius": 300, "log10_per_second": {"r²SCAN+rVV10": 3.2, "HSE06-D3(BJ)": 3.3, "rev-vdW-DF2": 5.1, "RPBE": null}, "spread_in_decades": 1.9}, {"celsius": 400, "log10_per_second": {"r²SCAN+rVV10": 4.7, "HSE06-D3(BJ)": 4.7, "rev-vdW-DF2": 6.3, "RPBE": null}, "spread_in_decades": 1.6}]}, {"of": "Backwards from the path's end over the saddle. The molecule can desorb instead, so this doesn't rank gases by how readily they react.", "rates": [{"celsius": 100, "log10_per_second": {"r²SCAN+rVV10": 11.2, "HSE06-D3(BJ)": 11.4, "rev-vdW-DF2": 11.7, "RPBE": null}, "spread_in_decades": 0.5}, {"celsius": 200, "log10_per_second": {"r²SCAN+rVV10": 11.4, "HSE06-D3(BJ)": 11.6, "rev-vdW-DF2": 11.8, "RPBE": null}, "spread_in_decades": 0.4}, {"celsius": 300, "log10_per_second": {"r²SCAN+rVV10": 11.5, "HSE06-D3(BJ)": 11.7, "rev-vdW-DF2": 11.9, "RPBE": null}, "spread_in_decades": 0.4}, {"celsius": 400, "log10_per_second": {"r²SCAN+rVV10": 11.6, "HSE06-D3(BJ)": 11.7, "rev-vdW-DF2": 11.9, "RPBE": null}, "spread_in_decades": 0.3}]}]}, "notes": ["Where two minima follow each other on the path, the saddle between them wasn't located. They can differ in conformation or in bonding.", "HSE06-D3(BJ)'s exact exchange is on VASP's coarser grid (PRECFOCK = Fast). "], "states": {"about": "All of these are r²SCAN+rVV10's, unless a key names another method. An atom's number is its place in the cell, and a bonded neighbour is any atom within about 1.3 times the sum of the covalent radii, which at a saddle can be a mere contact. Energies count from the surface before the step, with any arriving gas far away. An imaginary wavenumber is from DFT's curvature along a direction that the optimiser's model gave, so its size is roughly a lower limit. Stiff vibrations are the harmonic ones above 1300 cm⁻¹, of the atoms around the reacting bonds alone. A slab's gap and edges are those of the whole thin slab at its k-points, surface states and underside included, so they aren't the material's own. Where a molecule has no bound empty level, its LUMO is a state of its box. The dipole is the whole cell's, and is positive where its positive end is on top. Bader's charges are from VASP's smooth valence density, in basins that critic2 found, and in tests lay up to 0.23 e from those of our DFT code (about 6% of Si's, and 10% of H's). ", "in_order": [{"state": "the surface before the step", "is": "a minimum", "lengths_Å": {"Sn105–I106": 2.69}, "bonded_neighbours_Å": {"Sn105": "O69 2.00, O82 2.09, I106 2.69, I108 2.77, I107 2.85", "I106": "Sn105 2.69"}, "bader_charges_e": {"Sn105": 1.78, "I106": -0.35}, "gap_eV": {"r²SCAN+rVV10": 1.75, "HSE06-D3(BJ)": 2.5}, "band_edges_from_the_vacuum_eV": {"r²SCAN+rVV10": {"highest_filled": -6.75, "lowest_empty": -5.0}, "HSE06-D3(BJ)": {"highest_filled": -7.22, "lowest_empty": -4.72}}, "dipole_e_Å": -1.02}, {"state": "the arriving gas", "is": "a molecule of H₂O", "lengths_Å": {"O109–H110": 0.96}, "stiff_vibrations_per_cm": [1629, 3778, 3882], "bonded_neighbours_Å": {"O109": "H110 0.96, H111 0.96", "H110": "O109 0.96"}, "bader_charges_e": {"O109": -1.25, "H110": 0.62}, "homo_lumo_gap_eV": {"r²SCAN+rVV10": 7.19, "HSE06-D3(BJ)": 7.95}}, {"state": "the adsorbed complex", "is": "a minimum off the path, the lowest that was found with the gas whole, which may lie at another site", "energy_eV": -1.02, "lengths_Å": {"O109–H110": 0.98, "O109–Ga81": 2.04, "H111–O96": 1.73}, "stiff_vibrations_per_cm": [1612, 3073, 3535], "bonded_neighbours_Å": {"Ga81": "O79 1.85, O66 1.86, O67 1.88, O109 2.04, O42 2.18", "O96": "H97 0.96, Ga83 1.83", "O109": "H110 0.98, H111 1.00, Ga81 2.04", "H110": "O109 0.98", "H111": "O109 1.00"}, "bader_charges_e": {"Ga81": 1.93, "O96": -1.28, "O109": -1.32, "H110": 0.68, "H111": 0.68, "sum over the atoms from the gas": 0.04}, "gap_eV": {"r²SCAN+rVV10": 1.84, "HSE06-D3(BJ)": 2.77}, "dipole_e_Å": -0.81, "other_bonds_since_the_reactants": "Ga81–O109 formed"}, {"state": "the path's start", "is": "a minimum", "energy_eV": -0.86, "lengths_Å": {"H110–I106": 2.68, "Sn105–O109": 4.1, "O109–H110": 0.98, "Sn105–I106": 2.82}, "other_bonds_since_the_reactants": "O42–Zn48 and Ga81–O109 formed, and O42–Ga81 parted"}, {"state": "intermediate 1", "is": "a minimum", "energy_eV": 0.15, "lengths_Å": {"H110–I106": 2.15, "Sn105–O109": 2.5, "O109–H110": 1.06, "Sn105–I106": 4.83}, "other_bonds_since_the_reactants": "O42–Zn48 and Ga81–O109 formed, and O42–Ga81 parted"}, {"state": "the saddle", "is": "a saddle", "energy_eV": 0.24, "lengths_Å": {"H110–I106": 1.8, "Sn105–O109": 2.28, "O109–H110": 1.38, "Sn105–I106": 4.67}, "angles_deg": {"O109–H110–I106": 177, "Sn105–I106–H110": 25, "H110–O109–Sn105": 116, "I106–Sn105–O109": 37}, "imaginary_wavenumber_per_cm": 344, "stiff_vibrations_per_cm": [3638], "bonded_neighbours_Å": {"Sn105": "O69 2.01, O82 2.02, O109 2.28, I107 2.66, I108 2.75", "I106": "H110 1.80", "O109": "H111 0.97, Ga81 2.03, Sn105 2.28", "H110": "I106 1.80"}, "bader_charges_e": {"Sn105": 1.94, "I106": -0.36, "O109": -1.24, "H110": 0.3}, "gap_eV": {"r²SCAN+rVV10": 1.76, "HSE06-D3(BJ)": 2.89}, "dipole_e_Å": -0.67, "other_bonds_since_the_reactants": "O42–Zn48 and Ga81–O109 formed, and O42–Ga81 parted"}, {"state": "the path's end", "is": "a minimum", "energy_eV": 0.13, "lengths_Å": {"H110–I106": 1.63, "Sn105–O109": 2.18, "O109–H110": 2.08, "Sn105–I106": 5.02}, "stiff_vibrations_per_cm": [2145, 3690], "bonded_neighbours_Å": {"Sn105": "O69 2.02, O82 2.03, O109 2.18, I107 2.67, I108 2.78", "I106": "H110 1.63", "O109": "H111 0.97, Ga81 1.95, Sn105 2.18", "H110": "I106 1.63"}, "bader_charges_e": {"Sn105": 1.98, "I106": -0.01, "O109": -1.28, "H110": 0.03}, "gap_eV": {"r²SCAN+rVV10": 1.77, "HSE06-D3(BJ)": 2.9}, "dipole_e_Å": -0.58, "other_bonds_since_the_reactants": "O42–Zn48 and Ga81–O109 formed, and O42–Ga81 parted"}, {"state": "the surface after the step", "is": "a minimum", "lengths_Å": {"Sn105–O109": 2.14}, "stiff_vibrations_per_cm": [3722], "bonded_neighbours_Å": {"Sn105": "O69 2.02, O82 2.03, O109 2.14, I107 2.67, I108 2.78", "O109": "H111 0.97, Ga81 1.93, Sn105 2.14"}, "bader_charges_e": {"Sn105": 1.99, "O109": -1.28}, "gap_eV": {"r²SCAN+rVV10": 1.8, "HSE06-D3(BJ)": 2.92}, "band_edges_from_the_vacuum_eV": {"r²SCAN+rVV10": {"highest_filled": -6.21, "lowest_empty": -4.42}, "HSE06-D3(BJ)": {"highest_filled": -7.03, "lowest_empty": -4.11}}, "dipole_e_Å": -0.61, "other_bonds_since_the_reactants": "O42–Zn48 and Ga81–O109 formed, and O42–Ga81 parted"}, {"state": "the leaving gas", "is": "a molecule of HI", "lengths_Å": {"H110–I106": 1.61}, "stiff_vibrations_per_cm": [2341], "bonded_neighbours_Å": {"I106": "H110 1.61", "H110": "I106 1.61"}, "bader_charges_e": {"I106": 0.04, "H110": -0.04}, "homo_lumo_gap_eV": {"r²SCAN+rVV10": 5.61, "HSE06-D3(BJ)": 6.2}}]}, "structures": {"about": "Positions in Å of the reacting groups and the atoms that hold them, with the vacuum along +z. The slab is periodic in its plane, so two bonded atoms may be printed a cell apart. The minima and saddles are r²SCAN+rVV10's.", "the path's start": "O69 -0.24 6.61 17.03; Ga81 -3.15 6.15 16.00; O82 0.83 4.30 17.10; Sn105 0.66 5.69 18.60; I106 -0.63 7.62 20.20; I107 3.30 6.43 18.55; I108 0.25 3.64 20.36; O109 -3.27 6.63 17.92; H110 -2.44 6.81 18.41; H111 -3.78 7.49 17.90", "the saddle": "O69 -0.24 6.64 17.02; Ga81 -3.03 6.19 16.26; O82 0.76 4.29 17.16; Sn105 -0.51 5.22 18.42; I106 -3.17 8.78 19.85; I107 0.55 6.19 20.66; I108 -1.90 2.92 19.02; O109 -2.60 6.10 18.24; H110 -2.82 7.29 18.91; H111 -3.26 5.50 18.64", "the path's end": "O69 -0.27 6.63 17.02; Ga81 -3.10 6.17 16.22; O82 0.67 4.26 17.16; Sn105 -0.70 5.18 18.34; I106 -3.29 9.14 20.02; I107 0.20 6.13 20.67; I108 -2.01 2.79 18.90; O109 -2.71 6.00 18.13; H110 -3.06 7.79 19.13; H111 -3.36 5.42 18.55"}, "notes_on_the_results": {"doubts": ["The search met a form of the surface 0.25 eV below the one that it began from, and energies count from the lower. A state that doesn't share that form may be too high by about as much.", "Intermediate 1 lies 1.01 eV above the path's start. No path up to it was converged, so a higher saddle may lie there.", "By the path's start, O42–Zn48 formed too. The equation doesn't show that, and the energies include it."]}, "run_times": ["search for the lowest product with the learned potential PET-MAD and D3(BJ), 2 runs (110 to 111 atoms): 387 to 944 s each on 16 vCPUs (AMD EPYC, Intel Xeon).", "first guesses at the step's saddles with the learned potential PET-MAD and D3(BJ), 2 runs (110 to 111 atoms): 433 to 508 s each on 16 vCPUs (AMD EPYC).", "relaxations with a learned potential, and not DFT, 3 runs (108 to 111 atoms): 39 to 54 s each on one shared H100.", "checks of the proposed structures with the learned potential PET-MAD and D3(BJ), 3 runs (110 to 111 atoms): 36 to 1,266 s each on 8 vCPUs (AMD EPYC).", "r²SCAN+rVV10 relaxation in VASP, with the learned potential PET-MAD choosing the steps, 17 runs (105 to 111 atoms): 718 to 2,952 s each on 32 vCPUs (AMD EPYC, Intel Xeon).", "r²SCAN+rVV10 single point in VASP, after a rough start in RPBE, 21 runs (105 to 111 atoms): 725 to 3,000 s each on 32 vCPUs (AMD EPYC, Intel Xeon).", "r²SCAN+rVV10 relaxation of a molecule in VASP, with the learned potential PET-MAD choosing the steps, 3 runs (2 to 5 atoms): 76 to 139 s each on 8 vCPUs (AMD EPYC, Intel Xeon).", "r²SCAN+rVV10 single point of a molecule in VASP, after a rough start in RPBE, 3 runs (2 to 5 atoms): 86 to 830 s each on 8 vCPUs (AMD EPYC, Intel Xeon).", "relaxations with the learned potential PET-MAD and D3(BJ), 2 runs (108 to 109 atoms): 98 to 146 s each on 16 vCPUs (Intel Xeon).", "search for the step's paths with the learned potential PET-MAD and D3(BJ) (111 atoms): 7,430 s on 16 vCPUs (AMD EPYC).", "searches for saddles and their ends with a learned potential, and not DFT, 3 runs (111 atoms): 10 to 523 s each on one shared H100.", "turning groups about their bonds, with no energies: 2 s on 4 vCPUs (AMD EPYC).", "r²SCAN+rVV10 search for saddles and their ends in VASP, with the learned potential PET-MAD choosing the steps, 3 runs (111 atoms): 17,744 to 87,456 s each on 32 vCPUs (AMD EPYC).", "rev-vdW-DF2 single point in VASP, after a rough start in RPBE, 6 runs (108 to 111 atoms): 429 to 2,688 s each on 16 vCPUs (AMD EPYC, Intel Xeon).", "RPBE single point in VASP, after a rough start in RPBE, 6 runs (108 to 111 atoms): 356 to 1,100 s each on 16 vCPUs (AMD EPYC, Intel Xeon).", "HSE06-D3(BJ) single point in VASP, after a rough start in RPBE, 6 runs (108 to 111 atoms): 1,875 to 7,330 s each on 32 vCPUs (AMD EPYC, Intel Xeon).", "rev-vdW-DF2 single point of a molecule in VASP, after a rough start in RPBE, 2 runs (2 to 3 atoms): 30 to 31 s each on 8 vCPUs (AMD EPYC).", "RPBE single point of a molecule in VASP, after a rough start in RPBE, 2 runs (2 to 3 atoms): 12 to 17 s each on 8 vCPUs (AMD EPYC).", "HSE06-D3(BJ) single point of a molecule in VASP, after a rough start in RPBE, 2 runs (2 to 3 atoms): 24 to 25 s each on 8 vCPUs (AMD EPYC).", "r²SCAN+rVV10 force constants by finite differences in VASP, 5 runs (108 to 111 atoms): 6,417 to 14,420 s each on 32 vCPUs (AMD EPYC).", "r²SCAN+rVV10 force constants by finite differences in VASP, 2 runs (2 to 3 atoms): 212 to 363 s each on 8 vCPUs (AMD EPYC)."]}